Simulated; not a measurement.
{"formula": "GaSnON", "space_group": "Pca2_1", "property": "orbital make-up of the electronic states", "method": {"name": "r²SCAN+rVV10, with Löwdin's projections of the states", "program": "our DFT code", "known_error": "In our tests on 61 crystals, our DFT code and VASP agreed within 0.05 eV on a centre and 1 point on a share nine times in ten, but another choice of orbitals often changes a share by 10 to 60% of itself, and typically moves a centre by 0.1 eV, or by 0.3 for an early metal's d and 0.7 for a metal's p."}, "notes": ["Our DFT code projects the states on free atoms' orbitals, made orthogonal by Löwdin's method, and our own script averages over energy, so counts and shares are approximate.", "A shell's centre is the mean energy of the middle 80% of its filled states, over all its element's atoms, and its marks are the means around their 10% and 90% points. Its count includes its share of the bonds, so a formally empty shell has one too.", "What a shell has below the lowest energy that is counted, as in the 2s bands of N, O and F, is left out, so its count can be short.", "Energies are from the valence-band top, and states are counted down to −12 eV, or −17 for Ga 4s and Sn 5s. A shell may have gaps between its marks, so its centre is a mean and needn't be a level. Weight in a distant band can pull a mark far out, and the centre too.", "The shares of the highest filled and the lowest empty state are means over any states that are degenerate with them. Those within 0.3 eV can differ, since a flatter band nearby can outweigh that state.", "The rest of the states lies in shells that aren't named, such as most elements' outer s, or in no orbital, as between the atoms.", "These states are calculated without spin–orbit coupling, which would split Sn 5p.", "The remaining notes are on the crystal's structure and ground state.", "The gap in r²SCAN+rVV10 is typically 20 to 30% too narrow, by our tests."], "structure": {"cell": {"a": 5.531, "b": 8.757, "c": 5.156}, "sites": [["Ga", "4a", 0.0777, 0.0803, 0], ["Sn", "4a", 0.0429, 0.6787, 0.0132], ["O", "4a", 0.1057, 0.7534, 0.6279], ["N", "4a", 0.0955, 0.0962, 0.6267]], "relaxed_in": "r²SCAN+rVV10", "starting_structure": "a calculated one from the Open Quantum Materials Database"}, "values": {"filled_shells": {"Ga 4s": {"electrons_per_atom": 0.7, "centre_eV": -7.74, "lower_mark_eV": -16.0, "upper_mark_eV": -3.8}, "Ga 4p": {"electrons_per_atom": 0.9, "centre_eV": -4.28, "lower_mark_eV": -7.1, "upper_mark_eV": -1.9}, "Sn 5s": {"electrons_per_atom": 1.5, "centre_eV": -4.77, "lower_mark_eV": -7.8, "upper_mark_eV": -0.7}, "Sn 5p": {"electrons_per_atom": 1.3, "centre_eV": -2.97, "lower_mark_eV": -6.0, "upper_mark_eV": -0.8}, "O 2p": {"electrons_per_atom": 5.0, "centre_eV": -4.12, "lower_mark_eV": -7.3, "upper_mark_eV": -1.9}, "N 2p": {"electrons_per_atom": 4.3, "centre_eV": -3.62, "lower_mark_eV": -6.9, "upper_mark_eV": -1.5}}, "shares_within_0.3_eV_of_the_valence_band_top_percent": {"N 2p": 30, "Sn 5s": 30, "O 2p": 19, "Sn 5p": 14, "Ga 4p": 3, "the rest": 3}, "shares_within_0.3_eV_of_the_conduction_band_bottom_percent": {"Sn 5p": 61, "O 2p": 7, "Ga 4p": 7, "N 2p": 5, "Sn 5s": 3, "Ga 4s": 2, "the rest": 15}, "shares_of_the_highest_filled_state_percent": {"N 2p": 36, "Sn 5s": 28, "O 2p": 20, "Sn 5p": 10, "Ga 4p": 3, "the rest": 4}, "shares_of_the_lowest_empty_state_percent": {"Sn 5p": 69, "O 2p": 12, "Ga 4s": 3, "Ga 4p": 2, "Sn 5s": 1, "N 2p": 1, "the rest": 12}}, "ground_state": {"method": "r²SCAN+rVV10", "program": "our DFT code", "energy_above_hull_meV_per_atom": 76, "magnetic_order": "none"}, "run_times": {"this_property": ["Our DFT code, r²SCAN+rVV10 single point with density of states (16 atoms, 75 k-points, 770-point k-mesh for the density of states): 47 s on 16 vCPUs (AMD EPYC)."]}}